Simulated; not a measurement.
{"formula": "Ca3Ir4Al7", "space_group": "C2/m", "property": "Mössbauer parameters", "of": {"nucleus": "193Ir"}, "method": {"name": "r²SCAN", "program": "dft", "known_error": "These runs use's own PAW data, which differ from the ground state's."}, "notes": ["Spin–orbit coupling is left out, which can move the gradients at and beside Ir. In our tests it moved some heavy elements' by next to nothing, and Bi's in Bi₂Se₃ by over half."], "structure": {"cell": {"a": 15.476, "b": 4.23, "c": 9.522, "beta": 125.02}, "sites": [["Ca", "2a", 0, 0, 0], ["Ca", "4i", 0.3084, 0, 0.3006], ["Ir", "4i", 0.1075, 0, 0.819], ["Ir", "4i", 0.3345, 0, 0.7151], ["Al", "2c", 0, 0, 0.5], ["Al", "4i", 0.1621, 0, 0.4199], ["Al", "4i", 0.3114, 0, 0.9744], ["Al", "4i", 0.4959, 0, 0.7207]], "relaxed_in": "r²SCAN", "starting_structure": "a calculated one from the Alexandria database"}, "values": {"sites": {"Ir1": {"isomer_shift_mm_per_s": 1.29, "quadrupole_splitting_mm_per_s": 3.63, "Vzz_1e21_V_per_m2": 22.5, "asymmetry": 0.53, "Vzz_axis": "at 74° to its shortest bond (to Al)"}, "Ir2": {"isomer_shift_mm_per_s": 1.63, "quadrupole_splitting_mm_per_s": -2.09, "Vzz_1e21_V_per_m2": -13.5, "asymmetry": 0.17, "Vzz_axis": "at 25° to its shortest bond (to Al)"}}, "mean_isomer_shift_mm_per_s": 1.46}, "ground_state": {"method": "r²SCAN", "program": "dft", "energy_above_hull_meV_per_atom": 113, "magnetic_order": "none"}, "notes_on_the_results": {"notes": ["The parameters are for atoms at rest. Velocities are for the γ ray of 73 keV. The splitting has the sign of eQVzz, for the ground level's tabulated quadrupole moment Q of +751 mb (Stone, IAEA, INDC(NDS)-0833, 2021). A site's number counts its element's sites in the structure's order.", "By Löwdin's projections in the DFT code, Ir1's d orbitals hold 8.27 electrons, and dxy + dx²−y² − (dxz + dyz)/2 − dz² is −0.15, with z along the axis of Vzz; Ir2's d orbitals hold 8.29 electrons, and dxy + dx²−y² − (dxz + dyz)/2 − dz² is +0.07, with z along the axis of Vzz. These counts move charge from anions to cations, so they compare only between sites with like neighbours, and to about 0.03 electron. A positive imbalance makes Vzz more positive, but uneven p orbitals, which aren't counted, often outweigh it.", "The isomer shift is against Ir metal, from the density at the nucleus by a straight line that is fitted to the measured shifts of 7 sites. So few sites make the known error itself unsure, and five of them are complex ions, which we calculated in salts of our own choice."]}, "run_times": {"this_property": ["r²SCAN single point with electric field gradients (14 atoms, 800 k-points): 3.8 min on 4 vCPUs (Intel Xeon).", "r²SCAN single point with electric field gradients on a coarser k-mesh as a check (14 atoms, 400 k-points): 66 s on 4 vCPUs (Intel Xeon).", "r²SCAN single point (14 atoms, 400 k-points): 12 s on 16 vCPUs (AMD EPYC).", "Together these used 23 vCPU-minutes."]}}